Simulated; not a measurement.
{"formula": "Zr6N", "space_group": "P-31m", "property": "surface energy and work function", "of": {"face": "(0 0 0 1)", "termination": "3 Zr, with N at 1.29 Å beneath it as cut"}, "method": {"name": "r²SCAN on a slab", "program": "dft", "known_error": "In our r²SCAN tests, work functions were 0.2 eV too low on average and up to 0.7 (37 faces of 16 crystals), and five elements' mean surface energies within 21% of measurement; compounds' are untested."}, "notes": ["The surface stress is rough: in our test on one face of a metal, it went from 0.8 to 1.9 N/m with the mesh and the thickness.", "The cut breaks 32.1 Zr–Zr (3.19 to 3.27 Å) bonds per nm², for the two new faces together.", "The slab is bare and stoichiometric. A learned potential (PET-OMat) chose its cut and starting positions, from which r²SCAN relaxed it. A reconstruction may have been missed, and no other thickness was tried."], "structure": {"cell": {"a": 5.686, "c": 5.177}, "sites": [["Zr", "6k", 0.3255, 0, 0.2494], ["N", "1a", 0, 0, 0]], "relaxed_in": "r²SCAN", "starting_structure": "a calculated one, made by putting other elements into a structure from the Materials Project or the Crystallography Open Database and relaxing it with the learned potential PET-OMat", "slab": {"atoms": 21, "thickness_A": 15.5, "surface_cell": {"a": 5.69, "b": 5.69, "gamma": 120.0}}}, "values": {"surface_energy_J_per_m2": 1.86, "work_function_eV": 4.27, "tensile_surface_stress_averaged_over_directions_N_per_m": 1.7, "outer_atoms_move_out_from_slab_middle_A": {"Zr": -0.03}}, "ground_state": {"method": "r²SCAN", "program": "dft", "energy_above_hull_meV_per_atom": 18, "magnetic_order": "none"}, "run_times": {"this_property": ["The learned potential PET-OMat, first guess at the structure, which DFT may not use (7 atoms): 15 s on 4 vCPUs (AMD EPYC).", "The learned potential PET-OMat, screening and relaxations of candidate slabs, 4 runs (at most 112 atoms): from 35 s (1 face) to 2.4 min (13 faces) on 16 vCPUs, summing to 4.4 min.", "r²SCAN relaxation in a fixed cell (21 atoms, 49 k-points, cell with vacuum, 5 steps): 4 s on one H100 GPU.", "r²SCAN relaxation in a fixed cell (21 atoms, 49 k-points, cell with vacuum, 4 steps): 24 s on 4 vCPUs (AMD EPYC 9R45).", "r²SCAN single point, 4 runs: from 13 s (7 atoms, 1,300 k-points) to 2.5 min (21 atoms, 110 k-points, cell with vacuum) on 4 vCPUs, summing to 3.9 min.", "r²SCAN relaxation in a fixed cell (28 atoms, 35 k-points, cell with vacuum, 6 steps): 65 s on 16 vCPUs (AMD EPYC).", "r²SCAN single point (28 atoms, 80 k-points, cell with vacuum): 78 s on 16 vCPUs (Intel Xeon).", "r²SCAN single point (7 atoms, 1,520 k-points): 93 s on 4 vCPUs (Intel Xeon).", "Together these used 2.2 vCPU-hours and 4 s of an H100.", "These runs were for 3 cuts of its faces together."]}}